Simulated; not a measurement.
{"material": "amorphous Si₄₅Al₃₀B₂₅ oxynitride with 19% N", "family": "silicate glasses and oxynitrides", "design": {"base": "Si", "second": "B", "second_percent": 25, "third": "Al", "third_percent": 30, "fourth": null, "fourth_percent": 0, "nitrogen": 19}, "nominal_atomic_percent": {"Al": 11.65, "B": 9.71, "N": 11.62, "O": 49.55, "Si": 17.47}, "method": "One cell of this glass, which learned potentials quenched from the melt and DFT then relaxed. One cell's values scatter about the glass's. Springs kept the hot anions from pairing. So fast a quench leaves more disorder than a real glass has, and the composition may really crystallise or unmix. VASP then calculated the cells in r²SCAN+rVV10 at one k-point, without spin. A cell counts as relaxed if no force is over 0.15 eV/Å. A learned potential proposes how the ions follow a strain or a field, and directions in which it slides are pinned. That can leave one cell's modulus a fifth too high. The moduli are Voigt's averages, an upper bound. Neighbours are counted within 1.32 times the cation's usual distance to its three nearest anions, and their means are over the cations. The mean bond length averages each kind of bond's median. The formation energy is from the elements' crystals and molecules, whose runs had their own cutoff and k-meshes, with no correction. The electrons' responses are plain r²SCAN's. The spectrum is of independent electrons on a finer mesh, with the empty bands raised by HSE06's shift. Tauc's line is fitted where α is 30,000 to 200,000 per cm, and no gap is given where it ends well below the cells' lowest transitions. The index is at 633 nm, from ε∞ in a finite field, with that spectrum's dispersion.", "check_against_measurements": {"summary": "Against measurements on dense films and bulk glasses of oxides and oxynitrides, this method's mean error, and its root-mean-square error in a change, were: density 1% low and 5% (45 cases); Young's modulus 18% low and 21% (29 cases); index 1% high and 3% (34 cases); dielectric constant κ 3% low and 37% (76 cases); Tauc gap 13% low and 23% (31 cases, and 1 with no value). Over amorphous materials of all sorts, they were 1% high and 2% for 50 bond lengths, and 1% high and 13% for 53 coordination numbers. No formation energy or thermal conductivity was compared.", "properties": {"density": {"bar": "met", "least_change_taken_as_resolved": "12%"}, "Young's modulus": {"bar": "missed, with an error in a change of 21% (23% among films), against a bar of 11% and 64% for predicting no change", "least_change_taken_as_resolved": "26%"}, "refractive index": {"bar": "missed, with an error in a change of 4.1% among films, against a bar of 3.5% and 19% for predicting no change", "least_change_taken_as_resolved": "7%"}, "dielectric constant κ": {"bar": "missed, with an error in a change of 37% (45% among films), against a bar of 15% and 90% for predicting no change", "least_change_taken_as_resolved": "57%"}, "Tauc gap": {"bar": "missed, with an error in a change of 23%, against a bar of 9% and 39% for predicting no change", "least_change_taken_as_resolved": "26%"}, "mean bond length": {"bar": "missed, with an error in a change of 2.7% among films, against a bar of 2% and 22% for predicting no change", "least_change_taken_as_resolved": "4%"}, "mean coordination number": {"bar": "missed, with an error in a change of 13% (15% among films), against a bar of 10% and 69% for predicting no change", "least_change_taken_as_resolved": "17%"}}}, "atoms_in_the_cell": {"Al": 12, "B": 10, "N": 12, "O": 51, "Si": 18}, "density_g_per_cm3": 2.656, "youngs_modulus_gpa": 129.118, "mean_coordination": 3.9, "mean_bond_length_angstrom": 1.66, "formation_energy_ev_per_atom": -2.527, "bulk_modulus_gpa": 94.867, "shear_modulus_gpa": 50.708, "failures": [], "structure_from_the_learned_potential": {"cubic_cell_side_angstrom": 10.636, "positions_angstrom": {"Al": [[9.083, 1.728, 9.817], [1.574, 5.132, 0.78], [3.099, 0.461, 2.088], [3.233, 2.919, 4.22], [7.633, 0.168, 0.899], [5.173, 8.578, 2.33], [10.511, 10.146, 1.616], [6.959, 8.271, 6.572], [5.841, 2.53, 9.125], [1.86, 2.813, 7.167], [7.354, 3.501, 5.581], [5.889, 0.878, 6.432]], "B": [[1.854, 9.117, 5.307], [10.427, 0.719, 7.331], [10.212, 7.887, 3.054], [7.827, 9.545, 3.278], [9.384, 7.065, 5.323], [5.302, 4.104, 0.353], [8.17, 3.826, 8.059], [5.094, 0.315, 0.288], [4.383, 0.253, 3.985], [7.76, 4.696, 3.108]], "N": [[10.018, 6.423, 6.48], [4.745, 6.943, 3.32], [10.394, 9.028, 0.161], [9.887, 1.454, 4.425], [4.477, 3.25, 10.223], [6.866, 8.536, 3.045], [1.744, 3.212, 0.713], [0.858, 1.341, 6.676], [8.078, 3.555, 3.899], [5.639, 7.666, 5.541], [8.158, 10.332, 9.732], [8.75, 3.834, 6.761]], "O": [[6.106, 6.49, 9.91], [3.929, 1.449, 3.396], [2.609, 5.807, 1.973], [5.618, 8.974, 9.367], [0.414, 6.25, 0.256], [3.574, 5.865, 5.523], [1.6, 6.756, 7.954], [1.712, 10.363, 4.716], [8.04, 10.022, 4.563], [4.945, 0.172, 5.165], [5.345, 2.027, 7.537], [1.367, 0.724, 1.984], [0.263, 9.035, 2.915], [0.952, 8.713, 6.238], [7.828, 5.001, 8.663], [0.841, 4.211, 7.191], [2.451, 4.982, 9.805], [5.085, 5.02, 1.319], [8.077, 4.678, 1.769], [8.075, 7.524, 5.338], [10.312, 0.564, 8.756], [10.206, 1.109, 0.583], [7.314, 1.621, 5.631], [5.803, 4.264, 5.944], [6.628, 10.065, 7.29], [6.616, 3.834, 10.529], [9.52, 7.285, 2.052], [7.795, 1.895, 0.798], [5.775, 0.75, 9.713], [10.181, 7.256, 4.267], [2.951, 8.366, 5.019], [7.76, 2.557, 8.631], [8.562, 10.182, 2.237], [5.95, 10.381, 1.193], [3.896, 5.026, 7.813], [3.805, 0.52, 0.509], [4.028, 4.215, 3.493], [4.513, 8.047, 0.849], [9.308, 0.194, 6.689], [7.501, 7.619, 8.037], [9.38, 3.433, 10.365], [2.405, 2.443, 8.741], [3.704, 7.261, 9.17], [10.471, 4.242, 4.774], [7.171, 5.783, 3.675], [10.382, 3.056, 2.377], [10.126, 8.546, 8.223], [8.644, 6.99, 10.248], [1.651, 2.293, 4.231], [3.305, 3.266, 5.995], [4.084, 9.876, 3.044]], "Si": [[8.06, 3.538, 0.646], [0.395, 7.563, 7.254], [4.084, 5.506, 2.523], [4.122, 7.263, 4.923], [9.951, 7.371, 0.483], [10.199, 4.683, 6.341], [6.65, 10.103, 8.953], [2.812, 3.287, 10.007], [8.656, 0.703, 5.283], [6.563, 7.217, 4.114], [0.874, 1.12, 4.987], [4.99, 7.643, 10.039], [9.726, 3.103, 3.866], [4.275, 4.608, 6.288], [0.627, 2.153, 1.353], [7.56, 6.503, 9.179], [2.874, 6.025, 8.6], [9.778, 9.64, 9.362]]}}, "structure_relaxed_by_dft": {"cubic_cell_side_angstrom": 10.63, "positions_angstrom": {"Al": [[9.085, 1.717, 9.799], [1.555, 5.12, 0.773], [3.091, 0.465, 2.096], [3.223, 2.929, 4.209], [7.636, 0.181, 0.919], [5.184, 8.584, 2.32], [10.505, 10.133, 1.63], [6.947, 8.282, 6.575], [5.844, 2.54, 9.137], [1.87, 2.811, 7.156], [7.349, 3.495, 5.578], [5.881, 0.889, 6.44]], "B": [[1.847, 9.115, 5.299], [10.435, 0.718, 7.324], [10.215, 7.865, 3.052], [7.829, 9.529, 3.278], [9.366, 7.056, 5.327], [5.303, 4.115, 0.352], [8.185, 3.818, 8.058], [5.099, 0.324, 0.304], [4.382, 0.255, 3.992], [7.75, 4.693, 3.107]], "N": [[10.012, 6.415, 6.477], [4.735, 6.94, 3.32], [10.39, 9.015, 0.165], [9.874, 1.451, 4.422], [4.476, 3.254, 10.229], [6.874, 8.52, 3.037], [1.737, 3.203, 0.707], [0.87, 1.337, 6.668], [8.062, 3.544, 3.889], [5.629, 7.676, 5.542], [8.165, 10.334, 9.738], [8.75, 3.822, 6.754]], "O": [[6.086, 6.468, 9.86], [3.921, 1.456, 3.404], [2.596, 5.803, 1.957], [5.618, 8.976, 9.364], [0.392, 6.226, 0.222], [3.566, 5.864, 5.523], [1.597, 6.756, 7.946], [1.716, 10.365, 4.707], [8.032, 10.012, 4.563], [4.943, 0.179, 5.174], [5.348, 2.046, 7.548], [1.357, 0.72, 1.988], [0.275, 9.016, 2.919], [0.932, 8.71, 6.219], [7.855, 4.999, 8.663], [0.84, 4.202, 7.186], [2.452, 4.979, 9.802], [5.097, 5.04, 1.314], [8.077, 4.681, 1.766], [8.058, 7.521, 5.345], [10.311, 0.57, 8.753], [10.186, 1.096, 0.587], [7.309, 1.618, 5.633], [5.804, 4.263, 5.942], [6.627, 10.071, 7.294], [6.619, 3.826, 10.516], [9.525, 7.264, 2.045], [7.786, 1.906, 0.841], [5.795, 0.759, 9.73], [10.153, 7.238, 4.263], [2.941, 8.36, 5.017], [7.772, 2.545, 8.637], [8.578, 10.169, 2.238], [5.954, 10.363, 1.207], [3.898, 5.027, 7.811], [3.807, 0.534, 0.523], [4.025, 4.216, 3.477], [4.531, 8.026, 0.848], [9.315, 0.184, 6.683], [7.508, 7.627, 8.031], [9.391, 3.417, 10.358], [2.414, 2.443, 8.729], [3.694, 7.269, 9.154], [10.449, 4.251, 4.76], [7.163, 5.779, 3.683], [10.369, 3.057, 2.371], [10.127, 8.543, 8.221], [8.613, 6.999, 10.255], [1.64, 2.305, 4.22], [3.297, 3.268, 5.984], [4.086, 9.873, 3.045]], "Si": [[8.063, 3.538, 0.645], [0.389, 7.558, 7.244], [4.077, 5.516, 2.511], [4.118, 7.263, 4.922], [9.941, 7.361, 0.474], [10.191, 4.68, 6.336], [6.657, 10.101, 8.957], [2.815, 3.279, 10.004], [8.647, 0.696, 5.286], [6.56, 7.215, 4.121], [0.869, 1.125, 4.978], [4.986, 7.637, 10.021], [9.71, 3.098, 3.859], [4.273, 4.606, 6.285], [0.615, 2.15, 1.347], [7.556, 6.498, 9.163], [2.868, 6.022, 8.595], [9.783, 9.634, 9.362]]}}, "run_times": ["melt and quench on the learned potential PET-MAD-S 1.6 (with VASP's single points, to correct its pressure), 6 runs (103 atoms): 2,671 to 11,131 s each on 4 vCPUs (AMD EPYC, Intel Xeon).", "r²SCAN+rVV10 relaxation in VASP, 6 runs (103 atoms): 228 to 534 s each on 16 vCPUs (AMD EPYC, Intel Xeon).", "r²SCAN response to a field in VASP, 4 runs (103 atoms): 458 to 1,554 s each on 16 vCPUs (AMD EPYC, Intel Xeon).", "r²SCAN+rVV10 force constants in VASP, 4 runs (103 atoms): 311 to 730 s each on 16 vCPUs (AMD EPYC, Intel Xeon).", "r²SCAN+rVV10 elastic constants in VASP, 6 runs (103 atoms): 590 to 825 s each on 16 vCPUs (AMD EPYC, Intel Xeon).", "HSE06 levels in VASP, 4 runs (103 atoms): 96 to 198 s each on 16 vCPUs (AMD EPYC, Intel Xeon).", "r²SCAN optical spectrum in VASP, 4 runs (103 atoms): 371 to 855 s each on 16 vCPUs (AMD EPYC, Intel Xeon).", "r²SCAN response to a field in VASP (again, by damped steps, as the Born charges had missed their sum rule) (103 atoms): 1,775 s on 16 vCPUs (AMD EPYC)."]}